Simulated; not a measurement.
{"formula": "Mg5Rh4In", "space_group": "P4/mmm", "property": "plasma frequency and Fermi velocity", "method": {"name": "r²SCAN", "program": "The DFT code and BoltzTraP2 26.3.1", "known_error": "In our tests on 28 metals, its plasma frequencies missed the measured ones by 13% in the median and were mostly too high, most of all in the magnets Fe and FeSn, at 1.7 and 2.6 times the measured."}, "notes": ["BoltzTraP2 interpolated the bands from 330 irreducible k-points. The sums over the Fermi surface are at 300 K, without spin–orbit coupling. The plasma frequency is Drude's, unscreened. All electrons are taken to have one mean free path λ, which isn't calculated. Correlations that make electrons heavier are left out."], "values": {"plasma_frequency_eV": 5.57, "rms_fermi_velocity_1e5_m_per_s": 6.8, "resistivity_times_mean_free_path_1e-16_ohm_m2": 11.3, "lowest_plasma_frequency_eV": 4.45, "highest_plasma_frequency_eV": 6.06, "resistivity_times_mean_free_path_along_best_axis_1e-16_ohm_m2": 9.48, "resistivity_times_mean_free_path_along_worst_axis_1e-16_ohm_m2": 18.5}, "structure": {"cell": {"a": 3.145, "c": 16.299}, "sites": [["Mg", "1a", 0, 0, 0], ["Mg", "2g", 0, 0, 0.1851], ["Mg", "2g", 0, 0, 0.3671], ["Rh", "2h", 0.5, 0.5, 0.0926], ["Rh", "2h", 0.5, 0.5, 0.2802], ["In", "1d", 0.5, 0.5, 0.5]], "relaxed_in": "r²SCAN", "starting_structure": "a calculated one from the Alexandria database"}, "ground_state": {"method": "r²SCAN", "program": "dft", "energy_above_hull_meV_per_atom": 68, "magnetic_order": "none"}, "notes_on_the_results": {"notes": ["The plasma frequency is 6.06 eV in the ab plane and 4.45 along c, with a root mean square of 5.57. On their own k-mesh, these sums have 0.41 states per eV and atom at the Fermi level.", "The resistivity times λ is 9.48 × 10⁻¹⁶ Ω m² in the ab plane and 18.5 along c, with a harmonic mean of 11.3."]}, "run_times": {"this_property": ["r²SCAN single point with band energies (10 atoms, 324 k-points, bands at 63 k-points): 16 s on 4 vCPUs (AMD EPYC).", "r²SCAN single point with band energies, 4 runs (10 atoms, 324 k-points): from 7 s (bands at 144 k-points) to 15 s (bands at 320 k-points) on 16 vCPUs (AMD EPYC), summing to 43 s.", "BoltzTraP2, band interpolation and Boltzmann transport, 3 runs (10 atoms, 10 bands): from 11 s (63 irreducible k-points) to 13 s (330 irreducible k-points) on 4 vCPUs (AMD EPYC), summing to 35 s.", "Together these used 15 vCPU-minutes."]}}